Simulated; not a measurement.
{"formula": "Ag7S2F2", "space_group": "C2/m", "property": "plasma frequency and Fermi velocity", "method": {"name": "r²SCAN", "program": "The DFT code and BoltzTraP2 26.3.1", "known_error": "In our tests on 28 metals, its plasma frequencies missed the measured ones by 13% in the median and were mostly too high, most of all in the magnets Fe and FeSn, at 1.7 and 2.6 times the measured."}, "notes": ["BoltzTraP2 interpolated the bands from 297 irreducible k-points. The sums over the Fermi surface are at 300 K, without spin–orbit coupling. The plasma frequency is Drude's, unscreened. All electrons are taken to have one mean free path λ, which isn't calculated. Correlations that make electrons heavier are left out."], "values": {"plasma_frequency_eV": 2.26, "rms_fermi_velocity_1e5_m_per_s": 6.29, "resistivity_times_mean_free_path_1e-16_ohm_m2": 61.4, "lowest_plasma_frequency_eV": 1.06, "highest_plasma_frequency_eV": 3.59, "resistivity_times_mean_free_path_along_best_axis_1e-16_ohm_m2": 24.7, "resistivity_times_mean_free_path_along_worst_axis_1e-16_ohm_m2": 263}, "structure": {"cell": {"a": 10.017, "b": 7.877, "c": 5.459, "beta": 117.03}, "sites": [["Ag", "2a", 0, 0, 0], ["Ag", "4i", 0.4768, 0, 0.2243], ["Ag", "8j", 0.2446, 0.3243, 0.2371], ["S", "4i", 0.2549, 0, 0.3307], ["F", "4h", 0, 0.2091, 0.5]], "relaxed_in": "r²SCAN", "starting_structure": "a calculated one from the Alexandria database"}, "ground_state": {"method": "r²SCAN", "program": "dft", "energy_above_hull_meV_per_atom": 79, "magnetic_order": "none"}, "notes_on_the_results": {"notes": ["The plasma frequency is 3.59 eV along c, 1.16 normal to the bc plane and 1.06 along b, with a root mean square of 2.26. On their own k-mesh, these sums have 0.086 states per eV and atom at the Fermi level.", "The resistivity times λ is 24.7 × 10⁻¹⁶ Ω m² along c, 220 normal to the bc plane and 263 along b, with a harmonic mean of 61.4."]}, "run_times": {"this_property": ["r²SCAN single point with band energies, 3 runs (11 atoms, 252 k-points): from 12 s (bands at 114 k-points) to 33 s (bands at 297 k-points) on 16 vCPUs (Intel Xeon), summing to 61 s.", "BoltzTraP2, band interpolation and Boltzmann transport, 2 runs (11 atoms, 2 bands): 2 s (114 irreducible k-points) and 2 s (297 irreducible k-points) on 4 vCPUs (AMD EPYC).", "Together these used 17 vCPU-minutes."]}}